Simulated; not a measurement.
{"material": "amorphous Si₉₀B₁₀ oxynitride with 25% N", "nominal_atomic_percent": {"B": 3.66, "N": 15.85, "O": 47.56, "Si": 32.93}, "how_its_cells_were_made": "The learned potential PET-MAD-S 1.6 cooled 6 melts of about 99 atoms (starting temperature 4100 to 4500 K) at 110 to 120 K/ps, with its pressure corrected to DFT's, to 45% of their starting temperature, and then to 300 K in a few ps. VASP, in r²SCAN+rVV10 without spin, then relaxed each glass's atoms and volume at 0 K. Springs kept the hot anions from pairing. So fast a quench leaves more disorder than a real glass has, and the composition may really crystallise or unmix.", "caution": "Some of these results are doubtful; see the notes after them.", "cells": 6, "density": {"method": "The volume that VASP's r²SCAN+rVV10 gave after the learned potential's quench.", "known_error": "It was 4% from the measured density (root mean square) in 45 oxide glasses and dense films.", "g_per_cm3": 2.35}, "thermal_conductivity": {"method": "Calculated by the harmonic theory of Allen and Feldman, in r²SCAN+rVV10 without spin, by our plane-wave PAW DFT code. That relaxed each cell's atoms again at its volume, to 0.003 eV/Å, and found its force constants by perturbation theory, at 500 eV and Γ. They were interpolated to 4×4×4 wavevectors, with the long-ranged forces of the Born charges. A mode's diffusivity sums its couplings to the others by the heat flux, and we gave that sum's delta function a Gaussian's standard deviation of 1.6 to 1.8 meV, which is four spacings of the lower half of the modes. The modes have Bose–Einstein statistics, and the structure is frozen at every temperature. Anharmonicity, the long free paths of sound waves, any electrons' heat and a film's interfaces are left out.", "known_error": "It usually reads low, and it failed its check on films. For about 55 bulk oxide glasses at room temperature, it gave a median 0.8 of the measured value, and 0.65 to 1.1 for eight in ten. About a quarter of those were measured as diffusivities, which we multiplied by our own heat capacities. For 19 oxide and nitride films the median was 0.8 too, but that range was 0.5 to 1.6, and it predicted the changes between one laboratory's films no better than assuming none. In–Zn and In–Ga–Zn oxides read 0.45 to 0.75, and no oxide of Hf or Zr could be checked. Other temperatures are nearly unchecked, and the cold values can be much lower still, as Si₃N₄'s was at 100 K.", "numerical_tests": "In tests on three to fourteen oxide cells each, other k-points, a higher cutoff or HSE06 moved the value at 300 K by under 2%. Twice the atoms moved Al₂O₃'s by 2%, and SiO₂'s by −1 ± 8%. VASP's force constants, with our own sum, agreed within 3% in two cells.", "at_300_k_w_per_m_k": 0.929, "its_standard_error_over_the_cells": 0.02, "by_cell_at_300_k_w_per_m_k": {"1": 0.923, "2": 0.926, "3": 0.964, "4": 0.909, "5": 0.855, "6": 0.999}, "thermal_diffusivity_at_300_k_mm2_per_s": 0.54, "by_temperature_w_per_m_k": {"100 K": 0.418, "150 K": 0.609, "200 K": 0.748, "250 K": 0.851, "300 K": 0.929, "400 K": 1.04, "500 K": 1.11, "600 K": 1.15}}, "minimum_thermal_conductivity": {"method": "Cahill and Pohl's formula, for comparison, with the speeds of sound from Voigt's averages of VASP's r²SCAN+rVV10 elastic constants. For those a learned potential proposed how the ions follow a strain.", "known_error": "For about 75 oxides and nitrides, the value at 300 K was a median 1.0 times the measured one, and 0.7 to 1.6 for eight in ten. Such cells' Young's moduli average about a fifth under the measured ones, so the speeds are probably a tenth low.", "longitudinal_and_transverse_speeds_km_per_s": [6.86, 4.07], "at_300_k_w_per_m_k": 1.2, "at_high_temperature_w_per_m_k": 1.5}, "thermodynamics": {"method": "Our harmonic sums over the same r²SCAN+rVV10 modes of our DFT code, at constant volume.", "known_error": "They weren't checked against measurements. They leave out anharmonicity, expansion, the glass transition and the configurational entropy.", "heat_capacity_j_per_g_k": {"100 K": 0.236, "150 K": 0.388, "200 K": 0.521, "250 K": 0.635, "300 K": 0.732, "400 K": 0.882, "500 K": 0.985, "600 K": 1.06}, "vibrational_entropy_at_300_k_j_per_k_and_mole_of_atoms": 12.6, "zero_point_energy_mev_per_atom": 109.0}, "vibrations": {"method": "Our sums over the same harmonic r²SCAN+rVV10 modes and Allen–Feldman diffusivities of our DFT code, with the cells pooled. A participation ratio is 1 where all atoms share a mode's energy equally.", "known_error": "They weren't checked against measurements. In four cells of various glasses, VASP's wavenumbers agreed within about 5 cm⁻¹ (root mean square). So small a cell describes the lowest band poorly, and overstates a localised mode's participation ratio.", "columns": ["per cent of the modes", "their mean diffusivity in mm²/s", "per cent of the conductivity at 300 K", "their mean participation ratio at Γ", "per cent of the infrared intensity at Γ, by the Born charges of every cell"], "by_wavenumber_per_cm": {"0 to 100": [4.2, 1.028, 13.8, 0.44, 0.0], "100 to 200": [10.3, 0.783, 25.0, 0.48, 0.2], "200 to 300": [11.5, 0.647, 21.4, 0.48, 0.8], "300 to 400": [13.0, 0.514, 17.2, 0.48, 3.5], "400 to 500": [11.3, 0.383, 9.8, 0.46, 7.2], "500 to 600": [6.4, 0.32, 3.8, 0.37, 4.1], "600 to 700": [6.2, 0.333, 3.2, 0.31, 3.8], "700 to 800": [7.6, 0.276, 2.5, 0.31, 5.2], "800 to 900": [6.6, 0.166, 1.1, 0.24, 11.3], "900 to 1000": [5.6, 0.146, 0.6, 0.14, 17.5], "1000 to 1100": [7.1, 0.211, 0.8, 0.19, 23.1], "1100 to 1200": [6.1, 0.266, 0.7, 0.18, 12.2], "1200 to 1300": [2.1, 0.185, 0.1, 0.09, 3.0], "1300 to 1400": [1.1, 0.082, 0.0, 0.04, 3.3], "1400 to 1500": [0.7, 0.068, 0.0, 0.03, 2.7], "1500 to 1600": [0.1, 0.064, 0.0, 0.02, 0.4], "1700 to 1800": [0.1, 0.056, 0.0, 0.02, 0.3], "1800 to 1900": [0.2, 0.031, 0.0, 0.02, 1.3]}}, "dielectric_response": {"method": "Perturbation theory in r²SCAN+rVV10 by our DFT code, on a shifted 2×2×2 mesh, with the ions' part from the harmonic modes at Γ. One soft mode can dominate that part in a cell, so these are medians over every cell.", "known_error": "These weren't themselves checked against measurements. In 356 oxide cells both constants were a median 2% above those of a method in VASP, whose static constant erred by about 25% against measured oxides. That one was 1.6 to 1.8 times too high for five of nine films with much La or Zr, and only 0.4 to 0.6 of the four highest measured constants, those of Nb₂O₅, SrTa₂O₆, LaLuO₃ and a bismuth borate.", "electronic_dielectric_constant": 2.5, "static_dielectric_constant": 4.57, "mean_born_charges_e": {"B": 1.95, "N": -1.96, "O": -1.69, "Si": 3.17}}, "notes_on_the_results": {"caution": ["In these cells, as last relaxed in r²SCAN+rVV10 by our DFT code, boron has only two neighbours within 2 Å at 5 of 22 sites. The learned potential's fast quench often leaves such atoms, which a real glass needn't have. In r²SCAN+rVV10, cells with them typically have a harmonic mode at 1,800 to 2,100 cm⁻¹, which cells without them lack."]}, "run_times": ["r²SCAN+rVV10 relaxation, perturbation theory with a field and Allen–Feldman sums in our DFT code, 6 runs (96 to 101 atoms): 236 to 425 s each on 16 vCPUs (AMD EPYC)."]}